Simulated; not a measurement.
{"stack": "Si₃N₄ on GaN(1-100)", "model": "The clean cell has 298 atoms and is 12.7 × 10.4 Å in the plane. It repeats 13 Å of GaN and 11 Å of amorphous Si₃N₄, with no vacuum. In the plane the GaN has r²SCAN's lattice constant (a = 3.184 Å). The film is one small, fully bonded network of about 2.8 g/cm³, which stands in for the glass. 10% of its atoms are H, which its band edges and permittivity leave out. Each face has seven Ga–N and seven N–Si bonds to the film. In r²SCAN the highest filled level, which lies mostly on N in the film, is 0.8 eV over the channel's valence edge. One H bridges Ga and Si. The cell is one of 48 networks that were annealed by switching bonds under a model of springs, with 18 H atoms on chosen sorts of site. The learned potential PET-MAD relaxed the lowest, and r²SCAN chose among eight for a low energy, a clean gap, a small field in the channel and a usual density. The cell was aged until 47 anneals and pushes with PET-MAD proposed nothing that r²SCAN put 0.01 eV lower. r²SCAN then relaxed its atoms and its period. A real interface has many local structures, and this is only one.", "method": "Plane-wave PAW DFT, with waves that fade out about a cutoff of 510 eV and end at 561, the one k-point (¼, ¼, ¼) and 0.01 eV of Gaussian smearing. The meta-GGA r²SCAN and the screened hybrid HSE06 each relaxed all the atoms, at a fixed lattice. A layer's band edges are calculated apart, in the same functional on a k-mesh, and lined up by the potential at its inner atoms. They are the bulk material's, and lack a thin layer's confinement, though a monolayer's are those of the lone sheet. A crystal's have r²SCAN's shift from spin–orbit coupling, which nothing else has, and a glass's lie in the tails of its bands. The edges of GaN are its own crystal's, unstrained, over the whole zone and with r²SCAN's shift from spin–orbit coupling. The edges of amorphous Si₃N₄ are the mean highest filled and lowest empty levels of 6 bulk cells of about 110 atoms, less any on an atom that lacks a bond. They lie in its bands' tails, lack spin–orbit coupling, and in HSE06 scatter by 0.19 and 0.12 eV. Learned potentials quenched those cells, which were picked from more for a low energy and a wide gap, and DFT relaxed them.", "known_errors": "Against 36 measured valence offsets at insulators, HSE06 was 0.73 eV off on average (36% of their size), mostly too low. That missed our marks, but beat predicting no change between like cases. Against 21 measured barriers for electrons, counted from either edge of the channel, HSE06 was 0.62 eV off on average (19% of their size). That missed our marks, but beat predicting no change between like cases. Laboratories differ by over 1 eV on several of these pairs, and many samples have an interlayer that these stacks lack. At the nitride's K centre (a dangling bond on Si with three N behind it), HSE06 had the neutral's spin on that Si, as measured, at 6 of 6 sites, and the measured negative U at 2 of 6 sites (with no value at 1). The mean of its two levels was 1.22 eV too low (27% of the gap). This is no independent check. So small an interface with a glass has a dipole of its own: over the unstrained models of SiO₂ on Si(001), HSE06's barrier for holes runs from 3.4 to 4.1 eV, a range of 18%. G₀W₀'s edges aren't shown to be better than the hybrids'. It has no vertex terms or vibrations, its gap of Si is 1.41 eV, or 26% over the 1.12 measured at room temperature, and a start from r²SCAN made seven crystals' gaps 6 to 15% narrower.", "band_offsets": [{"at": "interface 1, GaN(1-100) under Si₃N₄", "from": "GaN", "into": "amorphous Si₃N₄", "barrier for holes, eV": {"HSE06": -0.68, "HISS": -0.62, "TASK": -0.77, "r²SCAN": -0.74}, "barrier for electrons, eV": {"HSE06": 1.91, "HISS": 1.84, "TASK": 2.17, "r²SCAN": 1.93}}, {"at": "interface 2, GaN(1-100) under Si₃N₄", "from": "GaN", "into": "amorphous Si₃N₄", "barrier for holes, eV": {"HSE06": -1.02, "HISS": -0.96, "TASK": -1.08, "r²SCAN": -1.07}, "barrier for electrons, eV": {"HSE06": 2.25, "HISS": 2.18, "TASK": 2.49, "r²SCAN": 2.26}}], "layers": [{"material": "GaN", "heights_angstrom": [0.0, 13.5], "bulk_gap_eV": {"HSE06": 3.21, "HISS": 4.06, "TASK": 3.11, "r²SCAN": 2.36}, "the edges' shifts by G₀W₀ from HSE06, in the bulk crystal, eV": {"valence": -0.8, "conduction": -0.1}, "HSE06's slope of an electron's energy along z, eV/nm, by a fit that is drawn towards zero where the sites scatter": 0.1}, {"material": "amorphous Si₃N₄", "heights_angstrom": [13.5, 24.4], "bulk_gap_eV": {"HSE06": 4.44, "HISS": 5.27, "TASK": 4.51, "r²SCAN": 3.55}, "HSE06's slope of an electron's energy along z, eV/nm, by a fit that is drawn towards zero where the sites scatter": 0.19}], "this_cell's_own_gap_at_its_k_point_eV": {"HSE06": 3.24, "HISS": 4.07, "TASK": 3.03, "r²SCAN": 2.33}, "structure_in_HSE06": {"lattice_angstrom": [[12.734, 0.0, 0.0], [0.0, 10.369, 0.0], [-0.744, -0.057, 24.43]], "symbols": ["Ga", "N", "Ga", "N", "Ga", "Ga", "N", "N", "Ga", "Ga", "N", "N", "Ga", "N", "Ga", "N", "Ga", "N", "Ga", "N", "Ga", "Ga", "N", "N", "Ga", "Ga", "N", "N", "Ga", "N", "Ga", "N", "Ga", "Ga", "N", "N", "Ga", "Ga", "N", "N", "Ga", "Ga", "N", "N", "Ga", "Ga", "N", "N", "Ga", "N", "Ga", "N", "Ga", "Ga", "N", "N", "Ga", "Ga", "N", "N", "Ga", "N", "Ga", "N", "Ga", "Ga", "N", "N", "Ga", "Ga", "N", "N", "Ga", "Ga", "N", "N", "Ga", "Ga", "N", "N", "Ga", "Ga", "N", "N", "Ga", "Ga", "N", "N", "Ga", "Ga", "N", "N", "Ga", "Ga", "N", "N", "Ga", "N", "Ga", "N", "Ga", "Ga", "N", "N", "Ga", "Ga", "N", "N", "Ga", "N", "Ga", "N", "Ga", "Ga", "N", "N", "Ga", "Ga", "N", "N", "Ga", "Ga", "N", "N", "Ga", "Ga", "N", "N", "Ga", "N", "Ga", "N", "Ga", "Ga", "N", "N", "Ga", "Ga", "N", "N", "Ga", "N", "Ga", "N", "Ga", "N", "Ga", "N", "Ga", "Ga", "N", "N", "Ga", "Ga", "N", "N", "Ga", "N", "Ga", "N", "H", "H", "H", "H", "Si", "H", "Si", "H", "N", "H", "N", "H", "N", "H", "N", "H", "N", "H", "N", "H", "N", "H", "N", "H", "N", "H", "N", "H", "N", "H", "N", "H", "Si", "Si", "Si", "Si", "Si", "Si", "Si", "Si", "Si", "Si", "Si", "Si", "Si", "Si", "Si", "Si", "Si", "Si", "Si", "Si", "Si", "Si", "Si", "Si", "Si", "Si", "Si", "Si", "Si", "Si", "Si", "Si", "Si", "Si", "Si", "Si", "Si", "Si", "Si", "Si", "Si", "Si", "Si", "Si", "Si", "Si", "Si", "Si", "N", "N", "N", "N", "N", "N", "N", "N", "N", "N", "N", "N", "N", "N", "N", "N", "N", "N", "N", "N", "N", "N", "N", "N", "N", "N", "N", "N", "N", "N", "N", "N", "N", "N", "N", "N", "N", "N", "N", "N", "N", "N", "N", "N", "N", "N", "N", "N", "N", "N", "N", "N", "N", "N", "N", "N", "N", "N"], "positions_angstrom": [[1.47, 2.53, 0.66], [1.29, 4.58, 0.7], [1.28, 7.69, 0.91], [1.43, 9.61, 0.62], [4.68, 2.42, 0.45], [7.79, 2.59, 0.45], [4.56, 4.47, 0.53], [7.69, 4.61, 0.7], [4.55, 7.75, 0.93], [7.71, 7.71, 0.96], [4.73, 9.69, 0.86], [7.77, 9.65, 0.98], [10.94, 2.44, 0.53], [10.83, 4.46, 0.75], [10.84, 7.73, 0.93], [10.84, 9.69, 0.69], [12.54, 10.34, 1.52], [12.54, 1.92, 1.56], [12.44, 5.14, 1.69], [12.42, 7.1, 1.85], [3.03, 10.34, 1.64], [6.22, 0.05, 1.79], [3.09, 1.93, 1.6], [6.25, 1.99, 1.58], [2.95, 5.13, 1.58], [6.1, 5.13, 1.69], [2.91, 7.09, 1.75], [6.1, 7.06, 1.84], [9.35, 0.01, 1.73], [9.34, 1.95, 1.54], [9.28, 5.14, 1.74], [9.28, 7.08, 1.88], [12.52, 2.54, 3.43], [3.02, 2.56, 3.45], [12.49, 4.49, 3.51], [2.97, 4.51, 3.44], [12.48, 7.76, 3.62], [2.94, 7.74, 3.57], [12.53, 9.72, 3.42], [2.98, 9.7, 3.47], [6.18, 2.57, 3.46], [9.34, 2.56, 3.44], [6.13, 4.51, 3.51], [9.31, 4.5, 3.55], [6.13, 7.75, 3.62], [9.31, 7.75, 3.65], [6.17, 9.71, 3.59], [9.36, 9.72, 3.55], [1.38, 10.35, 4.38], [1.4, 1.93, 4.37], [1.37, 5.14, 4.4], [1.35, 7.1, 4.48], [4.55, 10.35, 4.44], [7.76, 10.35, 4.47], [4.59, 1.93, 4.41], [7.76, 1.93, 4.41], [4.54, 5.15, 4.43], [7.72, 5.15, 4.46], [4.52, 7.11, 4.5], [7.71, 7.1, 4.53], [10.96, 10.35, 4.42], [10.94, 1.93, 4.39], [10.91, 5.14, 4.46], [10.9, 7.1, 4.53], [1.39, 2.56, 6.24], [4.57, 2.57, 6.26], [1.38, 4.51, 6.25], [4.55, 4.52, 6.27], [1.36, 7.74, 6.3], [4.54, 7.75, 6.32], [1.38, 9.7, 6.23], [4.54, 9.71, 6.27], [7.75, 2.57, 6.27], [10.94, 2.55, 6.26], [7.72, 4.51, 6.29], [10.91, 4.5, 6.3], [7.72, 7.75, 6.34], [10.91, 7.74, 6.34], [7.75, 9.7, 6.28], [10.95, 9.7, 6.26], [-0.19, 10.33, 7.19], [2.95, 10.35, 7.18], [-0.2, 1.92, 7.19], [2.97, 1.93, 7.18], [-0.21, 5.13, 7.2], [2.96, 5.15, 7.2], [12.51, 7.09, 7.22], [2.95, 7.11, 7.22], [6.15, -0.01, 7.17], [9.35, 10.34, 7.17], [6.16, 1.94, 7.21], [9.35, 1.92, 7.19], [6.14, 5.16, 7.22], [9.31, 5.14, 7.23], [6.13, 7.11, 7.24], [9.31, 7.09, 7.25], [-0.19, 2.53, 9.05], [-0.21, 4.49, 9.03], [-0.24, 7.72, 9.04], [-0.18, 9.68, 9.02], [2.98, 2.58, 9.03], [6.16, 2.59, 9.07], [2.98, 4.53, 9.05], [6.15, 4.53, 9.06], [2.95, 7.75, 9.05], [6.13, 7.77, 9.08], [2.96, 9.71, 9.01], [6.15, 9.72, 8.98], [9.35, 2.55, 9.05], [9.29, 4.5, 9.06], [9.29, 7.72, 9.08], [9.35, 9.68, 8.98], [1.4, 10.32, 9.99], [4.57, 0.03, 9.87], [1.42, 1.91, 9.99], [4.55, 1.99, 10.01], [1.38, 5.13, 9.96], [4.58, 5.17, 10.01], [1.35, 7.09, 9.95], [4.53, 7.13, 9.98], [7.76, -0.02, 9.87], [10.94, 10.29, 9.91], [7.76, 1.94, 10.0], [10.95, 1.87, 9.97], [7.71, 5.15, 10.04], [10.91, 5.09, 9.95], [7.69, 7.11, 10.04], [10.89, 7.05, 9.94], [1.46, 2.52, 11.84], [1.41, 4.47, 11.79], [1.3, 7.73, 11.75], [1.43, 9.69, 11.85], [4.57, 2.67, 11.87], [7.8, 2.59, 11.86], [4.61, 4.62, 11.88], [7.66, 4.55, 11.91], [4.49, 7.82, 11.78], [7.65, 7.76, 11.9], [4.61, 9.78, 11.64], [7.76, 9.68, 11.64], [10.97, 2.46, 11.83], [10.9, 4.4, 11.75], [10.83, 7.64, 11.76], [10.95, 9.59, 11.69], [-0.23, 10.25, 12.75], [-0.1, 1.85, 12.75], [-0.23, 4.96, 12.71], [-0.3, 6.96, 12.64], [3.14, 10.33, 12.77], [6.23, 0.04, 12.54], [3.03, 1.93, 12.98], [6.17, 1.97, 12.65], [2.94, 5.16, 12.76], [6.12, 5.3, 13.04], [2.86, 7.1, 12.7], [6.0, 7.37, 12.93], [9.36, 10.14, 12.62], [9.38, 1.74, 12.79], [9.33, 4.96, 12.79], [9.27, 6.94, 12.77], [11.97, 9.87, 14.14], [6.17, 2.14, 13.65], [0.75, 6.87, -0.34], [7.71, 9.91, 0.0], [8.52, 9.47, 17.95], [9.9, 9.78, 17.6], [3.42, 7.0, 19.41], [2.34, 6.19, 18.86], [10.88, 7.51, 14.96], [10.94, 7.27, 15.94], [6.88, 7.23, 21.0], [6.97, 6.27, 21.29], [6.95, 3.84, 20.59], [7.5, 4.35, 19.9], [7.7, 9.04, 16.54], [6.72, 8.79, 16.67], [6.04, 9.01, 19.4], [5.34, 8.94, 20.14], [8.25, 3.56, 16.88], [7.32, 3.52, 16.46], [-0.64, 2.54, 21.56], [12.06, 3.35, 20.96], [11.17, 1.78, 15.12], [11.17, 0.86, 15.54], [11.45, 4.85, 22.87], [11.56, 3.91, 22.47], [9.97, 6.89, 21.01], [10.68, 6.18, 21.22], [2.11, 1.82, 21.0], [2.76, 1.15, 21.38], [0.63, 4.5, 17.24], [1.57, 4.87, 17.12], [4.2, 7.12, 16.69], [3.42, 9.85, 18.1], [0.95, 2.32, 22.15], [4.48, 4.43, 15.53], [6.93, 8.27, 22.44], [-0.36, 4.83, 15.85], [5.46, 8.55, 14.35], [0.33, 5.2, 23.43], [9.53, 6.84, 19.39], [9.18, 4.68, 15.86], [1.61, 1.76, 17.14], [6.85, 7.51, 19.27], [2.67, 7.98, 14.23], [-0.3, 7.42, 14.3], [5.37, 5.09, 18.25], [9.96, 3.52, 19.41], [4.41, 2.25, 17.48], [8.65, 1.88, 17.29], [9.77, 7.83, 22.39], [-0.1, 2.39, 14.46], [9.95, 5.16, 23.58], [1.03, 9.73, 17.86], [4.18, 9.92, 23.53], [5.79, 2.77, 19.91], [2.62, 7.44, 22.5], [12.08, 8.21, 18.47], [9.83, 10.02, 23.39], [5.88, 1.01, 22.3], [10.86, 5.34, 18.13], [0.36, 3.7, 18.73], [10.61, 1.71, 21.56], [4.78, 4.8, 21.11], [1.28, 7.45, 16.1], [6.2, 0.28, 19.02], [9.58, 2.19, 14.51], [2.91, 2.67, 14.65], [11.5, 1.05, 18.71], [6.99, 5.33, 23.52], [1.48, 8.93, 20.52], [2.75, 2.89, 19.86], [9.28, 7.54, 14.44], [1.21, 10.08, 23.38], [8.02, 3.23, 21.88], [4.07, 5.29, 23.43], [6.76, 6.31, 16.03], [7.88, 10.04, 15.18], [1.75, 4.98, 21.47], [11.87, 9.51, 21.17], [5.58, 7.58, 15.75], [2.82, 7.83, 20.81], [0.69, 9.78, 21.81], [10.97, 9.06, 22.53], [8.96, 9.2, 14.2], [7.11, 2.11, 22.91], [2.09, 9.85, 19.24], [10.9, 7.03, 18.31], [2.88, 7.15, 15.69], [4.77, 5.86, 19.71], [0.23, 2.0, 18.27], [9.88, 6.82, 23.73], [6.01, 1.18, 20.51], [3.35, 5.22, 21.88], [4.43, 1.25, 23.3], [3.17, 4.35, 14.41], [8.44, 4.6, 22.86], [5.58, 4.85, 22.68], [4.31, 3.27, 20.5], [0.29, 6.29, 15.43], [-0.15, 8.37, 20.08], [11.57, 4.22, 19.24], [3.74, 6.92, 23.68], [10.09, 2.11, 18.28], [1.02, 1.39, 23.56], [4.77, 0.61, 18.03], [6.37, 9.97, 14.37], [8.46, 8.08, 18.96], [6.02, 5.0, 14.99], [2.69, 9.18, 23.11], [9.33, 5.13, 18.98], [4.27, 2.66, 15.81], [1.06, 8.45, 14.61], [1.56, 4.17, 19.92], [8.59, 1.23, 15.63], [1.4, 2.15, 15.4], [5.62, 3.29, 18.24], [9.3, 3.88, 14.37], [-0.31, 4.05, 14.35], [9.44, 2.83, 20.93], [5.74, 9.59, 22.67], [2.22, 0.11, 16.91], [6.89, 7.03, 23.65], [0.79, 8.03, 17.57], [10.77, 4.86, 16.52], [11.05, 0.46, 20.36], [1.21, 3.92, 22.66], [8.42, 6.32, 15.49], [12.04, 9.95, 17.95], [6.61, 6.26, 17.89], [3.84, 8.1, 18.08], [10.13, 1.32, 23.2], [4.26, 5.38, 16.99], [2.84, 2.53, 18.14], [1.16, 6.39, 22.36], [3.85, 9.16, 14.14], [7.73, 0.67, 18.3], [8.51, 9.03, 22.65]]}, "run_times": ["r²SCAN relaxation (298 atoms): 88 s on 16 vCPUs (AMD EPYC).", "r²SCAN single point with a search for lower states in the DFT code (298 atoms): 146 s on 16 vCPUs (AMD EPYC).", "HSE06 relaxation (298 atoms): 22 s on one H200.", "HSE06 single point with a search for lower states in the DFT code (298 atoms): 43 s on one H200.", "HISS single point with a search for lower states in the DFT code (298 atoms): 59 s on one H200.", "TASK single point with a search for lower states in the DFT code (298 atoms): 153 s on 16 vCPUs (AMD EPYC)."]}